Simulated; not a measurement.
{"series": "The ions of LaCl₃₋ₙ(NHMe)ₙ, in the gas", "what_changes": "the number of Cl ligands that NHMe replaces, n", "about": "These values are gathered from the members' own records, and the series may have further members that aren't given here. A pair of members is compared in the methods that have both. The methods disagree on it if two put it in opposite orders, each by more than any stated margin, and it's otherwise too close to tell if one is within that margin. Signs are counted likewise. A percentage is null where the mean size is within the margin. Agreement between methods doesn't show that they're right.", "quantities": [{"quantity": "the vertical ionisation energy, in eV", "methods_and_checks": ["Single points in PySCF, in a triple-zeta basis with diffuse functions (quadruple zeta for CCSD(T)), on ωB97X-D3(BJ) structures, with a shared spin–orbit shift and, unless the value is vertical, zero-point energy. A member may never have been made. The check that follows covers only the members that are marked as within it. On 24 measured vertical ionisation energies of transition metals' compounds (d⁰ and d¹⁰ halides and oxides, metallocenes and two carbonyls), ωB97M-V is off by a mean of 0.22 eV (2.3%), which passes the limit of 5% that was set beforehand, as do its trends."], "members": [{"member": "LaCl3", "note": "It's within the check.", "ωB97M-V": 11.3, "PBE0-D3(BJ)": 10.7, "r²SCAN-D4": 10.38, "B2GP-PLYP-D3(BJ)": 11.04, "CCSD(T)": 11.32}, {"member": "LaCl2(NHMe)", "ωB97M-V": 8.9, "PBE0-D3(BJ)": 8.77, "r²SCAN-D4": 8.65, "B2GP-PLYP-D3(BJ)": 8.91, "CCSD(T)": 9.01}, {"member": "La(NHMe)3", "ωB97M-V": 7.65, "PBE0-D3(BJ)": 7.0, "r²SCAN-D4": 6.65, "B2GP-PLYP-D3(BJ)": 7.61, "CCSD(T)": 7.52}], "agreement": {"margin": 0.05, "all methods": {"on_each_member's_sign": {"agree": 3, "disagree": 0}, "on_each_pair's_order": {"agree": 3, "disagree": 0}}, "PBE0-D3(BJ) against ωB97M-V": {"on_each_member's_sign": {"agree": 3, "disagree": 0}, "on_each_pair's_order": {"agree": 3, "disagree": 0}, "mean_difference": -0.46, "mean_absolute_difference_as_percent_of_the_mean_size": 5.0, "mean_absolute_difference_in_changes_between_members_as_percent_of_their_mean_size": 14.2}, "r²SCAN-D4 against ωB97M-V": {"on_each_member's_sign": {"agree": 3, "disagree": 0}, "on_each_pair's_order": {"agree": 3, "disagree": 0}, "mean_difference": -0.723, "mean_absolute_difference_as_percent_of_the_mean_size": 7.8, "mean_absolute_difference_in_changes_between_members_as_percent_of_their_mean_size": 20.5}, "B2GP-PLYP-D3(BJ) against ωB97M-V": {"on_each_member's_sign": {"agree": 3, "disagree": 0}, "on_each_pair's_order": {"agree": 3, "disagree": 0}, "mean_difference": -0.0967, "mean_absolute_difference_as_percent_of_the_mean_size": 1.1, "mean_absolute_difference_in_changes_between_members_as_percent_of_their_mean_size": 7.4}, "CCSD(T) against ωB97M-V": {"on_each_member's_sign": {"agree": 3, "disagree": 0}, "on_each_pair's_order": {"agree": 3, "disagree": 0}, "mean_difference": 0.0, "mean_absolute_difference_as_percent_of_the_mean_size": 0.9, "mean_absolute_difference_in_changes_between_members_as_percent_of_their_mean_size": 6.6}}}, {"quantity": "the adiabatic ionisation energy, in eV", "methods_and_checks": ["Single points in PySCF, in a triple-zeta basis with diffuse functions (quadruple zeta for CCSD(T)), on ωB97X-D3(BJ) structures, with a shared spin–orbit shift and, unless the value is vertical, zero-point energy. A member may never have been made. Each ion has the lowest form that any start reached. Other isomers weren't searched for, and may lie lower. The check that follows covers only the members that are marked as within it. On 23 measured adiabatic ionisation energies of transition metals' compounds (small oxides, carbonyls, Cp compounds and three monofluorides), ωB97M-V is off by a mean of 0.22 eV (2.9%), which passes the limit of 5% that was set beforehand, as do its trends."], "members": [{"member": "LaCl3", "ωB97M-V": 10.12, "PBE0-D3(BJ)": 9.94, "r²SCAN-D4": 9.87, "B2GP-PLYP-D3(BJ)": 10.11, "CCSD(T)": 10.2}, {"member": "LaCl2(NHMe)", "ωB97M-V": 8.0, "PBE0-D3(BJ)": 7.89, "r²SCAN-D4": 7.79, "B2GP-PLYP-D3(BJ)": 8.0, "CCSD(T)": 8.08}, {"member": "La(NHMe)3", "ωB97M-V": 6.93, "PBE0-D3(BJ)": 6.79, "r²SCAN-D4": 6.67, "B2GP-PLYP-D3(BJ)": 6.92, "CCSD(T)": 6.98}], "agreement": {"margin": 0.05, "all methods": {"on_each_member's_sign": {"agree": 3, "disagree": 0}, "on_each_pair's_order": {"agree": 3, "disagree": 0}}, "PBE0-D3(BJ) against ωB97M-V": {"on_each_member's_sign": {"agree": 3, "disagree": 0}, "on_each_pair's_order": {"agree": 3, "disagree": 0}, "mean_difference": -0.143, "mean_absolute_difference_as_percent_of_the_mean_size": 1.7, "mean_absolute_difference_in_changes_between_members_as_percent_of_their_mean_size": 2.2}, "r²SCAN-D4 against ωB97M-V": {"on_each_member's_sign": {"agree": 3, "disagree": 0}, "on_each_pair's_order": {"agree": 3, "disagree": 0}, "mean_difference": -0.24, "mean_absolute_difference_as_percent_of_the_mean_size": 2.9, "mean_absolute_difference_in_changes_between_members_as_percent_of_their_mean_size": 1.6}, "B2GP-PLYP-D3(BJ) against ωB97M-V": {"on_each_member's_sign": {"agree": 3, "disagree": 0}, "on_each_pair's_order": {"agree": 3, "disagree": 0}, "mean_difference": -0.00667, "mean_absolute_difference_as_percent_of_the_mean_size": 0.1, "mean_absolute_difference_in_changes_between_members_as_percent_of_their_mean_size": 0.3}, "CCSD(T) against ωB97M-V": {"on_each_member's_sign": {"agree": 3, "disagree": 0}, "on_each_pair's_order": {"agree": 3, "disagree": 0}, "mean_difference": 0.07, "mean_absolute_difference_as_percent_of_the_mean_size": 0.8, "mean_absolute_difference_in_changes_between_members_as_percent_of_their_mean_size": 0.9}}}, {"quantity": "the adiabatic electron affinity, in eV", "methods_and_checks": ["Single points in PySCF, in a triple-zeta basis with diffuse functions (quadruple zeta for CCSD(T)), on ωB97X-D3(BJ) structures, with a shared spin–orbit shift and, unless the value is vertical, zero-point energy. A member may never have been made. Each ion has the lowest form that any start reached. Other isomers weren't searched for, and may lie lower. The check that follows covers only the members that are marked as within it. On 36 measured adiabatic electron affinities of transition metals' compounds (mostly oxides and carbonyls, with only two halides), ωB97M-V is off by a mean of 0.20 eV (9.8%), which passes the limit of 12% that was set beforehand, as do its trends."], "members": [{"member": "LaCl3", "ωB97M-V": 1.35, "PBE0-D3(BJ)": 1.46, "r²SCAN-D4": 1.49, "B2GP-PLYP-D3(BJ)": 1.47, "CCSD(T)": 1.49}, {"member": "LaCl2(NHMe)", "ωB97M-V": 0.81, "PBE0-D3(BJ)": 0.94, "r²SCAN-D4": 0.96, "B2GP-PLYP-D3(BJ)": 0.93, "CCSD(T)": 0.98}, {"member": "La(NHMe)3", "ωB97M-V": 0.07, "PBE0-D3(BJ)": 0.23, "r²SCAN-D4": 0.25, "B2GP-PLYP-D3(BJ)": 0.19, "CCSD(T)": 0.25}], "agreement": {"margin": 0.05, "all methods": {"on_each_member's_sign": {"agree": 3, "disagree": 0}, "on_each_pair's_order": {"agree": 3, "disagree": 0}}, "PBE0-D3(BJ) against ωB97M-V": {"on_each_member's_sign": {"agree": 3, "disagree": 0}, "on_each_pair's_order": {"agree": 3, "disagree": 0}, "mean_difference": 0.133, "mean_absolute_difference_as_percent_of_the_mean_size": 17.9, "mean_absolute_difference_in_changes_between_members_as_percent_of_their_mean_size": 3.9}, "r²SCAN-D4 against ωB97M-V": {"on_each_member's_sign": {"agree": 3, "disagree": 0}, "on_each_pair's_order": {"agree": 3, "disagree": 0}, "mean_difference": 0.157, "mean_absolute_difference_as_percent_of_the_mean_size": 21.1, "mean_absolute_difference_in_changes_between_members_as_percent_of_their_mean_size": 3.1}, "B2GP-PLYP-D3(BJ) against ωB97M-V": {"on_each_member's_sign": {"agree": 3, "disagree": 0}, "on_each_pair's_order": {"agree": 3, "disagree": 0}, "mean_difference": 0.12, "mean_absolute_difference_as_percent_of_the_mean_size": 16.1, "mean_absolute_difference_in_changes_between_members_as_percent_of_their_mean_size": 0.0}, "CCSD(T) against ωB97M-V": {"on_each_member's_sign": {"agree": 3, "disagree": 0}, "on_each_pair's_order": {"agree": 3, "disagree": 0}, "mean_difference": 0.163, "mean_absolute_difference_as_percent_of_the_mean_size": 22.0, "mean_absolute_difference_in_changes_between_members_as_percent_of_their_mean_size": 3.1}}}, {"quantity": "the peak of the total cross section for ionisation by electrons, in Å²", "methods_and_checks": ["The binary-encounter-Bethe (BEB) model, on PySCF's Hartree–Fock orbitals with its threshold moved to DFT's ionisation energy, or on G₀W₀'s levels from ωB97X-D3(BJ). Both have core potentials beyond Ne. On 1 measured peak cross section of a transition metal's compound, BEB on Hartree–Fock's levels is off by 0.30 Å² (2.0%), but that is too few to judge."], "members": [{"member": "LaCl3", "BEB on Hartree–Fock's levels": 14.4, "BEB on G₀W₀'s levels": 15.9}, {"member": "LaCl2(NHMe)", "BEB on Hartree–Fock's levels": 16.6, "BEB on G₀W₀'s levels": 18.7}, {"member": "La(NHMe)3", "BEB on Hartree–Fock's levels": 21.7, "BEB on G₀W₀'s levels": 24.9}], "agreement": {"BEB on G₀W₀'s levels against BEB on Hartree–Fock's levels": {"on_each_member's_sign": {"agree": 3, "disagree": 0}, "on_each_pair's_order": {"agree": 3, "disagree": 0}, "mean_difference": 2.27, "mean_absolute_difference_as_percent_of_the_mean_size": 12.9, "mean_absolute_difference_in_changes_between_members_as_percent_of_their_mean_size": 23.3}}}, {"quantity": "the mean static electronic polarisability, in Å³", "methods_and_checks": ["ωB97M-V without its VV10 term, in PySCF, with all electrons in x2c-TZVPPall and diffuse functions. The polarisability is the electronic part alone, from the dipole in small static fields. The check that follows covers only the members that are marked as within it. On 16 measured polarisabilities (of hydrides, halides, three metallocenes and OsO4), ωB97M-V is off by a mean of 0.31 Å³ (3.6%), which passes the limit of 6% that was set beforehand, as do its trends."], "members": [{"member": "LaCl3", "ωB97M-V": 12.9}, {"member": "LaCl2(NHMe)", "ωB97M-V": 14.3}, {"member": "La(NHMe)3", "ωB97M-V": 17.2}]}]}